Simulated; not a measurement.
{"formula": "LaAgSnTe3", "space_group": "Cmcm", "property": "effective masses", "method": {"name": "r²SCAN+rVV10 without spin–orbit coupling or phonons, as the bare bands' conductivity masses, averaged over each edge's carriers at 300 K", "program": "The DFT code and BoltzTraP2 26.3.1", "known_error": "In our tests against HSE06 with spin–orbit coupling, r²SCAN's mean masses were 8% off for the electrons of 12 semiconductors and 13% off for the holes of nine, which were mostly too light."}, "notes": ["A carrier's mass is the harmonic mean over directions.", "The distance to the next band is the least at one k-point, among the states within 0.1 eV of the edge.", "Spin–orbit coupling on its heavy atoms can change the masses markedly.", "Coordinates of k are in the reciprocal axes of the conventional cell.", "The remaining notes are on the crystal's structure and ground state.", "r²SCAN+rVV10 puts Cu's and Ag's filled d levels too high, so such a compound's gap is typically 0.6 to 1.1 eV too narrow, and can close."], "values": {"electron_mass_mₑ": 0.4, "electron_masses_by_direction_mₑ": {"along b": 0.31, "along a": 0.39, "along c": 0.6}, "electron_density_of_states_mass_mₑ": 0.98, "effective_density_of_conduction_states_at_300_K_per_cm3": 2.4e+19, "conduction_bottom_at": "zone-boundary point k = (0.5, 0.5, 0)", "distance_to_the_next_conduction_band_eV": 0.43, "hole_mass_mₑ": 0.46, "hole_masses_by_direction_mₑ": {"along a": 0.24, "along b": 0.6, "along c": 1.4}, "hole_density_of_states_mass_mₑ": 0.99, "effective_density_of_valence_states_at_300_K_per_cm3": 2.5e+19, "valence_top_at": "near k = (0.14, 0, 0)", "distance_to_the_next_valence_band_eV": 0.09}, "structure": {"cell": {"a": 4.4, "b": 14.668, "c": 11.617}, "sites": [["Ag", "4c", 0, 0.477, 0.25], ["La", "4a", 0, 0, 0], ["Sn", "4c", 0, 0.7688, 0.25], ["Te", "4c", 0, 0.0984, 0.25], ["Te", "8f", 0, 0.3496, 0.0704]], "relaxed_in": "r²SCAN+rVV10", "starting_structure": "a calculated one from the Open Quantum Materials Database"}, "ground_state": {"method": "r²SCAN+rVV10", "program": "dft", "energy_above_hull_meV_per_atom": 88, "magnetic_order": "none"}, "run_times": {"this_property": ["r²SCAN+rVV10 single point with band energies, 6 runs (12 atoms, 80 k-points): from 10 s (bands at 40 k-points) to 51 s (bands at 320 k-points) on 16 vCPUs, summing to 3.2 min.", "r²SCAN+rVV10 single point with band energies (12 atoms, 80 k-points, bands at 1 k-point): 33 s on 4 vCPUs (Intel Xeon).", "BoltzTraP2, band interpolation and Boltzmann transport (12 atoms, 6 bands, 726 irreducible k-points): 29 s on 4 vCPUs (AMD EPYC).", "Together these used 55 vCPU-minutes."]}}